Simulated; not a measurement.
{"reaction": "AlH3 → AlH2 + H", "what": "Loss of H from aluminium trihydride as a radical, in the gas", "about": "Each species is calculated as one uncharged molecule in vacuum, in its lowest form found, whatever its form in a real solid, liquid or vapour. Molecules are chosen to fill series, and some have never been made.", "series": ["Loss of H from MH3 as a radical, in the gas", "Loss of X from AlH2X as a radical, in the gas", "Loss of X from AlX3 as a radical, in the gas", "Loss of H from AlH2Z as a radical, in the gas", "Loss of H from AlHZ2 as a radical, in the gas", "Loss of H from AlHₙMe₃₋ₙ as a radical, in the gas", "Loss of H from AlHₙF₃₋ₙ as a radical, in the gas", "Loss of H from AlHₙI₃₋ₙ as a radical, in the gas", "Loss of H from AlHₙ(NMe2)₃₋ₙ as a radical, in the gas", "Loss of H from AlHₙCl₃₋ₙ as a radical, in the gas", "Loss of H from AlHₙEt₃₋ₙ as a radical, in the gas", "Loss of H from AlHₙBr₃₋ₙ as a radical, in the gas", "Loss of H from AlHₙ as a radical, in the gas"], "method": {"program": "The DFT code, in Gaussian basis sets, with all electrons and scalar relativity (X2C).", "structures": "Shapes, conformers and spins were searched with the learned potential OrbMol-v2. The lowest few of each spin were then relaxed in PBE0-D3(BJ), which also gave the harmonic vibrations. That used x2c-TZVPPall on C and H, and the energies' basis on other atoms.", "energies": "Single points on those structures, each with a search for lower electronic states, in x2c-TZVPPall (quadruple zeta from K on) with added diffuse functions, and with no counterpoise correction. Open shells are unrestricted, and so is a singlet where that lowers it. Each species has the spin that is lowest in ωB97M-V, which is the main method. ωB97M(2) is a double hybrid.", "CCSD(T)": "On restricted Hartree–Fock orbitals, in x2c-TZVPPall, plus MP2's change on going to x2c-QZVPPall with added diffuse functions. Hf to Hg instead have cc-pwCVTZ-PP and cc-pwCVQZ-PP, with core potentials. The valence is correlated, with any shells just under it, and the rest is frozen. It isn't extrapolated to a complete basis.", "thermal_terms": "An ideal gas at 1 bar, of rigid rotors with PBE0-D3(BJ)'s unscaled harmonic vibrations. The entropy of modes under about 100 cm⁻¹ is damped by Grimme's formula. Only one conformer counts, so entropies and free energies of floppy molecules are rough. All the methods share these terms, and the spin–orbit shift.", "charges_and_bond_orders": "Intrinsic charges and spin populations come from the DFT code's own form of intrinsic atomic orbitals, and bond orders are Wiberg–Mayer indices in similar orbitals.", "spin_orbit_coupling": "Only degenerate radicals' first-order lowering is counted, from their PBE0 orbitals, or for a free atom from the DFT code's built-in PBE atom."}, "check_against_measurements": "This reaction counts as unchecked, as the check had too few cases like it. On 36 measured main-group bond enthalpies (nearly all to H, halogens or alkyls, and none of them to Ga or In), ωB97M-V is off by a mean of 10 kJ/mol (3.1%), and passes the marks that were set beforehand.", "check_of_the_search": "Of 139 random reactions that were searched again, with 2.5 times the effort and other random starts, 0 of 263 species and 2 of 32 saddles came out over 4 kJ/mol lower. The largest fall in a barrier was 41 kJ/mol (13%). The reaction enthalpies moved by a mean of 0.1 kJ/mol (0.04%). That leaves out 1 whose repeat hadn't ended.", "products_less_reactants": {"enthalpy_at_298_K_kJ_per_mol": {"ωB97M-V": 359.7, "PBE0-D3(BJ)": 333.3, "r²SCAN-D4": 337.1, "ωB97M(2)": 356.1, "CCSD(T)": 354.6}, "agreement": "The 5 values agree on its sign. They span 26 kJ/mol, or 7% of ωB97M-V's.", "its_parts_kJ_per_mol": {"ωB97M-V electronic energy": 375.6, "spin–orbit shift": 0.0, "PBE0-D3(BJ) zero-point energy": -21.6, "heating to 298 K": 5.7}, "PBE0-D3(BJ)_entropy_at_298_K_J_per_mol_K": 121, "ωB97M-V_Gibbs_energy_at_1_bar_kJ_per_mol": {"298 K": 324, "500 K": 299, "700 K": 273}, "D3(BJ)_dispersion's_part_of_PBE0's_value_kJ_per_mol": 0.6}, "the_broken_bond_in_PBE0-D3(BJ)": {"ligand": "H", "distances_Å": {"Al–H": 1.584}, "bond_order": 0.93, "relaxed_force_constant_N_per_m": 212, "ligand's_intrinsic_charge_e": -0.23, "ligand's_Bader_charge_e": -0.74, "electronic_energy_to_part_the_unrelaxed_fragments_kJ_per_mol": 349, "their_relaxation_afterwards_kJ_per_mol": {"the rest": 0, "the ligand": 0}}, "ceilings_on_the_rate": {"method": "A rough ceiling, as no path was searched: the equilibrium constant, times the rate at which the two products would rejoin if every collision of hard spheres 5 Å across did so, and at most kT/h. A barrier to rejoining, a change of spin or the need to line up makes the real rate lower, perhaps by powers of ten. It's the forward rate alone, in the high-pressure limit, so a small molecule at a reactor's pressure can be far slower, and a surface far faster. The rates aren't checked against measurements, and an error of 10 kJ/mol changes one 8-fold at 300 °C. The methods share their entropies, whose error can be tenfold too, and isn't in the spread.", "200 °C": {"log10_of_the_rate_per_s": {"ωB97M-V": -22.7, "PBE0-D3(BJ)": -19.8, "r²SCAN-D4": -20.3, "ωB97M(2)": -22.3, "CCSD(T)": -22.2}, "spread_across_methods_in_powers_of_ten": 2.9, "in_ωB97M-V": {"set_by": "the products' parting", "ΔH_kJ_per_mol": 362, "log10_of_the_prefactor_of_exp(−ΔH/RT)_per_s": 17.2}}, "300 °C": {"log10_of_the_rate_per_s": {"ωB97M-V": -15.8, "PBE0-D3(BJ)": -13.4, "r²SCAN-D4": -13.8, "ωB97M(2)": -15.5, "CCSD(T)": -15.4}, "spread_across_methods_in_powers_of_ten": 2.4, "in_ωB97M-V": {"set_by": "the products' parting", "ΔH_kJ_per_mol": 363, "log10_of_the_prefactor_of_exp(−ΔH/RT)_per_s": 17.2}}, "400 °C": {"log10_of_the_rate_per_s": {"ωB97M-V": -10.9, "PBE0-D3(BJ)": -8.9, "r²SCAN-D4": -9.2, "ωB97M(2)": -10.7, "CCSD(T)": -10.5}, "spread_across_methods_in_powers_of_ten": 2.1, "in_ωB97M-V": {"set_by": "the products' parting", "ΔH_kJ_per_mol": 363, "log10_of_the_prefactor_of_exp(−ΔH/RT)_per_s": 17.3}}}, "species": [{"species": "AlH3", "name": "aluminium trihydride", "formula": "H3Al", "spin": "singlet", "starts_relaxed": {"by the learned potential": 16, "by DFT, until clearly higher": 3}, "in_PBE0-D3(BJ)": {"bonds_to_the_centre": [{"ligand": "H", "count": 3, "distances_Å": {"Al–H": 1.584}, "bond_order": 0.93, "relaxed_force_constant_N_per_m": 212, "ligand's_intrinsic_charge_e": -0.23}], "angles_degrees": {"H–Al–H": [120]}, "centre's_charge_e": {"intrinsic": 0.7, "Bader": 2.22}, "dipole_moment_D": 0.0, "highest_filled_level_eV": -8.57, "orbital_gap_eV": 6.8, "zero_point_energy_kJ_per_mol": 48.1, "entropy_at_298_K_J_per_mol_K": 208, "strongest_harmonic_infrared_bands_[cm⁻¹,km/mol]": [[702, 324], [785, 414], [1927, 516]], "atoms_Å": "Al 0.000 0.000 0.000; H 0.311 0.949 -1.230; H 1.128 -0.303 1.071; H -1.438 -0.645 0.160"}}, {"species": "AlH2", "name": "aluminium dihydride", "formula": "H2Al", "spin": "doublet", "⟨S²⟩_in_ωB97M-V": 0.751, "starts_relaxed": {"by the learned potential": 8, "by DFT, until clearly higher": 3}, "in_PBE0-D3(BJ)": {"bonds_to_the_centre": [{"ligand": "H", "count": 2, "distances_Å": {"Al–H": 1.601}, "bond_order": 0.94, "relaxed_force_constant_N_per_m": 193, "ligand's_intrinsic_charge_e": -0.22}], "angles_degrees": {"H–Al–H": [118]}, "centre's_charge_e": {"intrinsic": 0.43, "Bader": 1.45}, "centre's_intrinsic_spin_population": 0.88, "dipole_moment_D": 0.42, "highest_filled_level_eV": -5.61, "orbital_gap_eV": 3.4, "zero_point_energy_kJ_per_mol": 26.5, "entropy_at_298_K_J_per_mol_K": 214, "strongest_harmonic_infrared_bands_[cm⁻¹,km/mol]": [[760, 200], [1815, 93], [1857, 324]], "atoms_Å": "Al 0.000 0.000 0.000; H -0.313 0.909 1.281; H 1.532 -0.259 -0.386"}}, {"species": "H", "name": "hydrogen atom", "formula": "H", "smiles": "[H]", "spin": "doublet", "⟨S²⟩_in_ωB97M-V": 0.75}], "run_times": ["search over shapes, conformers and spins, with the learned potential OrbMol-v2, 2 runs (3 to 4 atoms): 11 to 13 s each on 4 vCPUs (AMD EPYC, Intel Xeon).", "PBE0-D3(BJ) relaxations and vibrations, in the DFT code, 3 runs (1 to 4 atoms): 4 to 22 s each on 4 vCPUs (AMD EPYC, Intel Xeon).", "single points in four functionals, with PBE0's charges and bond orders, in the DFT code, 3 runs (1 to 4 atoms): 7 to 12 s each on 4 vCPUs (AMD EPYC, Intel Xeon).", "CCSD(T) in a triple-zeta basis, and MP2 in a quadruple-zeta one, in the DFT code, 3 runs (1 to 4 atoms): 2 to 10 s each on 4 vCPUs (AMD EPYC).", "PBE0-D3(BJ) single points of the two unrelaxed fragments, in the DFT code (3 atoms): 5 s on 4 vCPUs (AMD EPYC)."]}